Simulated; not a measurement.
{"formula": "SnICl", "space_group": "Pnma", "property": "lattice thermal conductivity", "of": {"temperature_K": 300}, "method": {"name": "the phonons' Boltzmann equation with three-phonon, four-phonon and isotope scattering, and wave-like tunnelling between branches, on forces from r²SCAN+rVV10", "program": "The DFT code, phono3py 4.13 and FourPhonon 1.3, with our own scripts for the force constants", "known_error": "In our tests near 300 K, some in PBEsol, crystals that were too anharmonic for this method or had imaginary modes came out at 0.3 to 4 times the measured value."}, "notes": ["The crystal is taken as perfectly ordered, and any mixing of its elements on one kind of site, as in a solid solution, would usually lower the conductivity, and greatly if their masses differ widely.", "Wavevectors q are in the reciprocal axes of the conventional cell.", "The values leave out spin–orbit coupling.", "The remaining notes are on the crystal's structure and ground state.", "The gap of a halide in r²SCAN+rVV10 is typically 25 to 35% too narrow, by our tests.", "With spin–orbit coupling a gap in r²SCAN+rVV10 is usually too narrow, so it needn't be nearer the real one than the gap without."], "caution": "Some of these results are doubtful; see the notes after them.", "structure": {"cell": {"a": 8.525, "b": 4.384, "c": 10.139}, "sites": [["Sn", "4c", 0.1422, 0.25, 0.1489], ["I", "4c", 0.4901, 0.25, 0.83], ["Cl", "4c", 0.357, 0.25, 0.4466]], "relaxed_in": "r²SCAN+rVV10", "starting_structure": "a calculated one from the Materials Project"}, "values": {"conductivity_W_per_m_K": null}, "ground_state": {"method": "r²SCAN+rVV10", "program": "dft", "energy_above_hull_meV_per_atom": 0, "magnetic_order": "none"}, "notes_on_the_results": {"notes": ["The conductivity isn't settled, since at 300 K the calculated widths of its phonons are on average 9.7% of their frequencies, and we trust this perturbation theory only up to 8%. The fitted force constants give no imaginary phonon.", "Much of the heat would pass by tunnelling between modes, which this method overestimates in a crystal of weakly bound layers, chains or molecules. The solution itself came to 0.51 W/(m K), as a mean over directions. That and the figures below may be far off, and count as no values. In our tests, crystals that were too anharmonic mostly came out at 0.4 to 0.9 times their measured conductivities, but CuI at 4 times. The force constants were fitted to the forces in 118 randomly displaced supercells, with Born charges found by perturbation theory with r²SCAN.", "By direction, the solution came to 0.34 W/(m K) along a, 0.85 along b and 0.34 along c. The lowest isn't settled, since much of it is tunnelling between modes, which this method overestimates across weakly bound layers or chains. The middle principal value, 0.34, may be too high, since 27% of it is tunnelling between modes, which this method overestimates across weakly bound chains or molecules.", "The heat capacity is 1.28 MJ/(m³ K). In displacements as large as classical thermal motion's, the cubic forces are 23% of the harmonic ones. The strongest bonds set that figure, which says little of a loosely held atom. Over all the modes, most of which carry little heat, the phonons' widths are on average 9.7% of their frequencies. Four-phonon collisions make 24% of the scattering of those that carry the heat.", "Half of the heat is carried by phonons below 24 cm⁻¹, and nine tenths below 76, in a spectrum that reaches 245 and whose widest gap runs from 171 to 208. Half is carried by free paths of over 7.0 nm, in modes that hold 1.2% of the heat capacity. Half is carried by phonons that are faster than 1.3 km/s, and half by those that live longer than 5.2 ps. These medians follow whichever modes still carry the heat, so more scattering can raise them.", "By frequency, in steps of 20 cm⁻¹ from zero, the shares of the heat are 41, 31, 14, 4, 2, 1 and 2%, with 4% above 140. By branch, counted from the lowest at each wavevector, the first 6 carry 27, 17, 20, 4, 3 and 3%, and the other 30 together 27%.", "These are the 8 modes with the largest shares of the heat on this mesh of 735 wavevectors, each with its number of equivalent wavevectors, its frequency, speed and lifetime, and their joint share: branch 3 at q = (0, 1/15, 0), ×2, 14 cm⁻¹, 2.7 km/s, 28 ps, 3.1%; branch 3 at q = (0, 0, 1/7), ×2, 10 cm⁻¹, 2.1 km/s, 45 ps, 2.7%; branch 1 at q = (0, 1/15, 1/7), ×4, 9 cm⁻¹, 1.4 km/s, 46 ps, 2.1%; branch 1 at q = (1/7, 1/15, 1/7), ×8, 11 cm⁻¹, 1.2 km/s, 27 ps, 1.9%; branch 1 at q = (0, 0, 1/7), ×2, 6 cm⁻¹, 1.3 km/s, 86 ps, 1.8%; branch 3 at q = (0, 1/15, 1/7), ×4, 20 cm⁻¹, 2.8 km/s, 9.2 ps, 1.8%; branch 3 at q = (1/7, 0, 0), ×2, 13 cm⁻¹, 2.2 km/s, 22 ps, 1.7%; branch 3 at q = (1/7, 0, 1/7), ×4, 15 cm⁻¹, 1.9 km/s, 17 ps, 1.6%. The modes nearest Γ also stand for the longer waves that the mesh misses, so their shares, and those of the lowest frequencies, depend on the mesh. The four-phonon rates are sampled at random, so the lifetime and share of a mode that is scattered mostly that way can be far off.", "It would be 28% higher without four-phonon scattering, the same with one isotope of each element, and 1% lower by relaxation times, which treat every collision as resisting the flow. Tunnelling between modes gives 27% of it, or 0.14 W/(m K), which is left out of the shares of the heat above. Our own correction for the longest sound waves, which phono3py's mesh samples poorly, gives 9% of the conductivity. In grains of 100 nm, whose walls scatter every phonon, it is 0.45 W/(m K), or 88% as much. That includes 0.14 W/(m K) of tunnelling, which was calculated again with the walls' scattering added to the modes' widths. Of the heat in those grains, tunnelling aside, half is carried below 29 cm⁻¹ and nine tenths below 89, and the lowest three branches carry 57%. Tunnelling isn't calculated again for the mean values without four-phonon scattering and with one isotope of each element, but is held at 0.14 W/(m K).", "By the fitted force constants, the lowest optical mode at Γ is 23 cm⁻¹, moving the atoms mostly along b, with 89% of its kinetic energy on Sn and 10% on I; and the lowest mode of the waves that double the cell, at q = (0, 0, 1/2), is 19 cm⁻¹, moving the atoms mostly along a, with 49% of its kinetic energy on I and 42% on Sn. Under 40 cm⁻¹ the fit can be off by tens of cm⁻¹, and can hide a weak instability. A mode can be low because its atoms are heavy, so these shares needn't show which atom is held most loosely.", "At 300 K its phonons are strongly damped. Heat then also shifts their frequencies, which is left out, and can change the value by a third or more.", "A separate calculation of its harmonic spectrum, by frozen waves, found no imaginary mode at its own wavevectors."]}, "run_times": {"this_property": ["Drawing of randomly displaced supercells: 1 s on 4 vCPUs (Intel Xeon).", "r²SCAN+rVV10 single point, 2 runs (36 atoms, 4 k-points): 19 to 21 s each on 4 vCPUs (AMD EPYC).", "r²SCAN+rVV10 single point, 120 runs: from 9 s (36 atoms, 2×2×2 k-mesh) to 53 s (60 atoms, 2×2×2 k-mesh) on 16 vCPUs, summing to 35 min.", "r²SCAN DFPT permittivity and Born charges with their ground state (12 atoms, 40 k-points, further k-points of its own for the field's response): 27 s on 16 vCPUs (AMD EPYC).", "phono3py and FourPhonon, phonon Boltzmann transport with three-phonon scattering and randomly sampled four-phonon processes, after a fit of force constants to given forces (12 atoms, 735 three-phonon q-points): 4.3 min on 16 vCPUs (AMD EPYC).", "Together these used 11 vCPU-hours."]}}